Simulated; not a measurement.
{"formula": "LiMg2RuH7", "space_group": "P6_3/mmc", "property": "surface energy and band edges", "of": {"face": "(1 0 -1 0)", "termination": "Mg2H3, with 4 H at 0.68 Å beneath it as cut"}, "method": {"name": "r²SCAN on a slab, with HSE06 for the band edges that are marked so", "program": "dft", "known_error": "In our tests on ten faces, ionisation energies were on average 0.4 eV off in HSE06 and 0.8 in r²SCAN, and up to 1.1 and 1.7 too low (MgO), and seven faces' affinities 0.3 and 0.4 eV off on average, and up to 0.9 and 1.2; the surface energy is untested."}, "notes": ["The band edges are the crystal's own, and leave out the face's states in the gap.", "The cut breaks 8.1 Mg–H (2.26 Å) bonds per nm², besides 16.1 Mg–H (2.35 Å) contacts, for the two new faces together.", "The slab is bare and stoichiometric. A learned potential (PET-OMat) chose its cut and starting positions, from which r²SCAN relaxed it, with its middle held. A reconstruction may have been missed.", "The remaining notes are on the crystal's structure and ground state.", "The gap in r²SCAN is typically 20 to 30% too narrow, by our tests."], "structure": {"cell": {"a": 4.676, "c": 10.605}, "sites": [["Li", "2b", 0, 0, 0.25], ["Mg", "4f", "1/3", "2/3", 0.0755], ["Ru", "2a", 0, 0, 0], ["H", "2c", "1/3", "2/3", 0.25], ["H", "12k", 0.1658, 0.3316, 0.5951]], "relaxed_in": "r²SCAN", "starting_structure": "a measured one, of the deuterated compound, from the Crystallography Open Database", "slab": {"atoms": 110, "thickness_A": 20.2, "surface_cell": {"a": 4.68, "b": 10.61, "gamma": 90.0}}}, "values": {"surface_energy_J_per_m2": 0.48, "ionisation_energy_eV": 5.33, "electron_affinity_eV": 1.8, "ionisation_energy_hse06_eV": 6.0, "electron_affinity_hse06_eV": 1.45, "gap_at_face_eV": 3.28, "filled_surface_states_above_valence_top_eV": 0.13, "empty_surface_states_below_conduction_bottom_eV": 0.12, "tensile_surface_stress_averaged_over_directions_N_per_m": 0.7, "outer_atoms_move_out_from_slab_middle_A": {"H": {"least": 0.07, "greatest": 0.28}, "Mg": -0.29}}, "ground_state": {"method": "r²SCAN", "program": "dft", "energy_above_hull_meV_per_atom": 0, "magnetic_order": "none"}, "run_times": {"this_property": ["The learned potential PET-OMat, first guess at the structure, which DFT may not use (22 atoms): 10 s on 4 vCPUs (AMD EPYC).", "The learned potential PET-OMat, screening and relaxations of candidate slabs, 4 runs: from 2.3 min (at most 128 atoms, 1 face) to 12 min (at most 200 atoms, 5 faces) on 16 vCPUs, summing to 24 min.", "r²SCAN relaxation in a fixed cell, 6 runs (cell with vacuum): from 7 s (22 atoms, 16 k-points, 4 steps) to 46 s (110 atoms, 8 k-points, 7 steps) on 16 vCPUs, summing to 2.5 min.", "r²SCAN single point, 7 runs (cell with vacuum): from 12 s (66 atoms, 10 k-points) to 35 s (110 atoms, 10 k-points) on 16 vCPUs (AMD EPYC), summing to 2.4 min.", "r²SCAN single point, 7 runs: from 8 s (22 atoms, 75 k-points) to 28 s (66 atoms, 6 k-points, cell with vacuum) on 4 vCPUs (AMD EPYC), summing to 1.8 min.", "r²SCAN single point with band energies, 3 runs (cell with vacuum): from 30 s (44 atoms, 25 k-points, bands at 38 k-points) to 65 s (110 atoms, 10 k-points, bands at 18 k-points) on 16 vCPUs (AMD EPYC), summing to 2.1 min.", "r²SCAN single point with band energies, 2 runs (22 atoms, bands at 1 k-point): 6 s (32 k-points) and 6 s (50 k-points) on 4 vCPUs (AMD EPYC).", "HSE06 single point with band energies (22 atoms, 32 k-points, bands at 1 k-point): 10 s on 16 vCPUs (AMD EPYC).", "HSE06 single point, 3 runs (cell with vacuum): from 11 s (22 atoms, 9 k-points) to 72 s (66 atoms, 9 k-points) on 16 vCPUs (AMD EPYC), summing to 2.0 min.", "Together these used 9.0 vCPU-hours.", "These runs were for 3 cuts of its faces together."]}}